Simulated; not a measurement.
{"formula": "Rb2HgPdCl6", "space_group": "I4/mmm", "property": "relaxed structure and formation energy", "method": {"name": "r²SCAN+rVV10", "program": "dft"}, "notes": ["A learned potential took the relaxation's first steps, and DFT finished it. No distortion of lower symmetry was looked for, except any that an order of spins or orbitals brings, so the crystal may be unstable against one.", "The values with spin–orbit coupling rest on a further run, with no atom moved. All the others leave it out.", "The hull is built from a list of measured and predicted phases of these elements, in the same method. Most of those were relaxed by a learned potential and then loosely by DFT, which in a few left the potential's cell as it was.", "In our tests the cohesive energies of 22 transition metals missed by 0.4 eV per atom on average, and a compound carries its elements' errors in proportion.", "A label such as Cl1 counts that element's sites, in the structure's order.", "Our list of phases has no other structure of this formula, so none was compared."], "caution": "Some of these results are doubtful; see the notes after them.", "values": {"formation_energy_eV_per_atom": -1.419, "energy_above_hull_meV_per_atom": 21, "cohesive_energy_eV_per_atom": 2.89, "band_gap_eV": 0.89, "gap_is_direct": false, "least_direct_gap_eV": 1.1, "density_g_per_cm3": 4.12, "volume_Å3_per_atom": 27.84, "magnetic_order": "none", "formation_energy_with_spin_orbit_eV_per_atom": -1.419, "band_gap_with_spin_orbit_eV": 0.89, "least_direct_gap_with_spin_orbit_eV": 1.09, "dimensions_of_bonding": 3, "is_polar": false, "nearest_neighbours_Å": {"Pd–Cl": 2.32, "Hg–Cl": 2.37, "Rb–Cl": 3.66}, "neighbours": {"Rb": "12 Cl (4 at 3.66 and 8 at 3.68 Å) [RbCl₁₂ cuboctahedron]", "Hg": "6 Cl (2 at 2.37 and 4 at 2.84 Å, the nearest two 180° apart)", "Pd": "6 Cl (4 at 2.32 and 2 at 2.86 Å) [PdCl₄ square]", "Cl1": "1 Hg at 2.37 Å, 1 Pd at 2.86 Å (Hg–Cl–Pd 180°) and 4 Rb at 3.66 Å", "Cl2": "1 Pd at 2.32 Å, 1 Hg at 2.84 Å (Pd–Cl–Hg 180°) and 4 Rb at 3.68 Å"}, "lowest_mixture_of_other_formulas": [{"formula": "RbHgCl3", "space_group": "Pnma", "share_of_atoms": 0.5, "formation_energy_eV_per_atom": -1.474, "structure_is_by_analogy": true}, {"formula": "RbPdCl3", "space_group": "Pm-3m", "share_of_atoms": 0.5, "formation_energy_eV_per_atom": -1.408, "structure_is_from": "the Materials Project"}], "energy_above_that_mixture_meV_per_atom": 21}, "structure": {"cell": {"a": 7.3, "c": 10.451}, "sites": [["Rb", "4d", 0, 0.5, 0.25], ["Hg", "2a", 0, 0, 0], ["Pd", "2b", 0, 0, 0.5], ["Cl", "4e", 0, 0, 0.2266], ["Cl", "8h", 0.2752, 0.2752, 0]], "relaxed_in": "r²SCAN+rVV10", "before_relaxation": {"source": "a calculated one, made by putting other elements into a structure from the Materials Project or the Crystallography Open Database and relaxing it with the learned potential PET-OMat", "space_group": "I4/mmm", "cell": {"a": 7.537, "c": 10.823}, "sites": [["Rb", "4d", 0, 0.5, 0.25], ["Hg", "2a", 0, 0, 0], ["Pd", "2b", 0, 0, 0.5], ["Cl", "4e", 0, 0, 0.2194], ["Cl", "8h", 0.2812, 0.2812, 0]]}}, "notes_on_the_results": {"notes": ["Through its 6 Cl, Hg shares corners with 6 Pd. Through its 6 Cl, Pd shares corners with 6 Hg. That count leaves out Rb.", "The formation energy is relative to bcc Rb, solid Hg, fcc Pd (ferromagnetic in r²SCAN+rVV10, unlike the real metal; the moments lower that metal by about 10 meV per Pd atom) and Cl₂ molecules.", "No moments survive from a start with parallel spins.", "The band gap is indirect, from a point near k = (0.03, 0.03, 0.25) to the zone-boundary point k = (0.5, 0.5, 0.5). The least direct gap lies at the zone-boundary point k = (0.5, 0.5, 0.5). Here k is in the reciprocal axes of the conventional cell.", "In our tests on compounds of Rh, Ir, Pd, Pt or Au with oxygen or a halogen, so narrow a gap in r²SCAN+rVV10 was typically 45 to 65% narrower than HSE06's, which may itself be too wide."], "on_the_method": {"known_error": "On compounds with a large volume per atom in our tests, it missed measured formation enthalpies by 0.06 eV per atom and volumes by 1.7% on average. Its competing phases and elements may have used any of our builds. Put on one zero, their energies agreed within 0.13 meV per atom in nine of ten, but about one magnetic run in fifty ended in another state."}}, "run_times": {"relaxation_and_ground_state": ["r²SCAN+rVV10 single point, 3 runs (10 atoms): from 4 s (3×3×3 k-mesh) to 8 s (5×5×5 k-mesh) on 4 vCPUs (AMD EPYC), summing to 18 s.", "r²SCAN+rVV10 relaxation (10 atoms, 3×3×3 k-mesh, 7 steps): 12 s on 4 vCPUs (AMD EPYC).", "r²SCAN+rVV10 single point with band energies, 3 runs (10 atoms, 75 k-points): from 6 s (bands at 12 k-points) to 9 s (bands at 37 k-points) on 4 vCPUs (AMD EPYC), summing to 24 s.", "r²SCAN+rVV10+SOC single point with band energies (10 atoms, 3×3×3 k-mesh, bands at 10 k-points): 6 s on 16 vCPUs (Intel Xeon).", "Together these used 5.2 vCPU-minutes."]}}